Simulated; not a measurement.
{"formula": "FeTiO3", "space_group": "P1", "property": "Raman spectrum", "method": {"name": "harmonic modes at Γ, from force constants by displacements in r²SCAN+U", "program": "The DFT code, with our own scripts for the modes and their symmetries", "known_error": "In our tests on 11 magnets with a gap, ten of them with a U, half of 62 measured Raman lines were met within 1.2%, and nine in ten within 3.8%."}, "notes": ["Only a few kinds of bond are examined in naming a mode's motion, so it may also stretch others.", "Scattering by magnons is left out.", "The remaining notes are on the crystal's structure and ground state.", "The crystal's structure is within 0.1 Å of space group P-1.", "In our tests on oxides, the gap in r²SCAN with a U missed measured ones by 0.5 eV on average, and was about as often too wide as too narrow.", "r²SCAN+U can choose the wrong magnetic order, or give one to a crystal that really has none.", "With a U, an order of the d orbitals can distort a crystal far more than it really does."], "structure": {"cell": {"a": 5.078, "b": 5.108, "c": 5.515, "alpha": 63.23, "beta": 89.99, "gamma": 60.24}, "sites": [["Fe", "1a", 0, 0, 0], ["Fe", "1a", 0.2948, 0.4211, 0.8707], ["Ti", "1a", 0.5012, 0.002, 0.497], ["Ti", "1a", 0.791, 0.4189, 0.3739], ["O", "1a", 0.0817, 0.2237, 0.1917], ["O", "1a", 0.2027, 0.1983, 0.6662], ["O", "1a", 0.426, 0.4856, 0.2057], ["O", "1a", 0.585, 0.5438, 0.6675], ["O", "1a", 0.6947, 0.8758, 0.2057], ["O", "1a", 0.8633, 0.9314, 0.6752]], "relaxed_in": "r²SCAN+U (U = 2.5 eV on Fe and 1.4 eV on Ti)", "starting_structure": "a measured one from the Crystallography Open Database"}, "values": {"lines_allowed_by_symmetry": 27, "strongest_line_cm-1": null, "strongest_line_percent_of_area": null, "strongest_line_efficiency_1e-9_per_cm_per_sr": null, "total_efficiency_1e-9_per_cm_per_sr": null, "lines": [{"frequency_cm-1": 171, "symmetry": "A", "kinetic_energy_and_motion": "Fe 82%, Ti 15%"}, {"frequency_cm-1": 193, "symmetry": "A", "kinetic_energy_and_motion": "Fe 88%"}, {"frequency_cm-1": 198, "symmetry": "A", "kinetic_energy_and_motion": "Fe 84%"}, {"frequency_cm-1": 211, "symmetry": "A", "kinetic_energy_and_motion": "Fe 59%, Ti 27%"}, {"frequency_cm-1": 226, "symmetry": "A", "kinetic_energy_and_motion": "Fe 57%, Ti 31%"}, {"frequency_cm-1": 237, "symmetry": "A", "kinetic_energy_and_motion": "Ti 77%, Fe 17%"}, {"frequency_cm-1": 252, "symmetry": "A", "kinetic_energy_and_motion": "Fe 48%, O 47%"}, {"frequency_cm-1": 263, "symmetry": "A", "kinetic_energy_and_motion": "O 84%"}, {"frequency_cm-1": 279, "symmetry": "A", "kinetic_energy_and_motion": "O 96%"}, {"frequency_cm-1": 283, "symmetry": "A", "kinetic_energy_and_motion": "O 74%, Ti 20%; stretches Ti–O"}, {"frequency_cm-1": 298, "symmetry": "A", "kinetic_energy_and_motion": "O 77%, Ti 18%; stretches Ti–O"}, {"frequency_cm-1": 326, "symmetry": "A", "kinetic_energy_and_motion": "O 50%, Ti 46%; stretches Ti–O"}, {"frequency_cm-1": 336, "symmetry": "A", "kinetic_energy_and_motion": "Ti 52%, O 43%; stretches Ti–O"}, {"frequency_cm-1": 368, "symmetry": "A", "kinetic_energy_and_motion": "O 72%, Ti 21%"}, {"frequency_cm-1": 372, "symmetry": "A", "kinetic_energy_and_motion": "O 84%"}, {"frequency_cm-1": 395, "symmetry": "A", "kinetic_energy_and_motion": "O 89%"}, {"frequency_cm-1": 413, "symmetry": "A", "kinetic_energy_and_motion": "O 94%"}, {"frequency_cm-1": 456, "symmetry": "A", "kinetic_energy_and_motion": "O 78%, Ti 21%"}, {"frequency_cm-1": 464, "symmetry": "A", "kinetic_energy_and_motion": "O 85%; stretches Ti–O"}, {"frequency_cm-1": 469, "symmetry": "A", "kinetic_energy_and_motion": "O 74%, Ti 23%"}, {"frequency_cm-1": 486, "symmetry": "A", "kinetic_energy_and_motion": "O 67%, Ti 32%; stretches Ti–O"}, {"frequency_cm-1": 515, "symmetry": "A", "kinetic_energy_and_motion": "O 86%; stretches Ti–O"}, {"frequency_cm-1": 527, "symmetry": "A", "kinetic_energy_and_motion": "O 86%; stretches Ti–O"}, {"frequency_cm-1": 597, "symmetry": "A", "kinetic_energy_and_motion": "O 89%; stretches Ti–O"}, {"frequency_cm-1": 602, "symmetry": "A", "kinetic_energy_and_motion": "O 86%; stretches Ti–O"}, {"frequency_cm-1": 680, "symmetry": "A", "kinetic_energy_and_motion": "O 95%; stretches Ti–O"}, {"frequency_cm-1": 688, "symmetry": "A", "kinetic_energy_and_motion": "O 99%; stretches Ti–O"}], "optical_modes_by_where_symmetry_allows_them": {"Raman and infrared": "27A"}}, "ground_state": {"method": "r²SCAN+U", "program": "dft", "energy_above_hull_meV_per_atom": 0, "magnetic_order": "antiferromagnetic"}, "notes_on_the_results": {"notes": ["The lines' areas aren't calculated. The DFT code gives a magnet's only in a GGA, and in PBEsol without a U this one has no gap, or almost none.", "A separate calculation of its harmonic spectrum, by frozen waves, found no imaginary mode at its own wavevectors.", "The remaining notes are on the crystal's structure and ground state.", "The crystal's relaxation began in space group R-3 with 10 atoms in the primitive cell, and didn't keep that symmetry."]}, "run_times": {"this_property": ["r²SCAN+U finite-difference Γ-point phonons with their ground state (20 atoms, 80 k-points, spin-polarised): 2.0 h on 16 vCPUs (AMD EPYC).", "PBEsol single point (20 atoms, 48 k-points, spin-polarised): 21 s on 4 vCPUs (AMD EPYC).", "Together these used 33 vCPU-hours."]}}